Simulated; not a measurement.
{"formula": "HoTl", "space_group": "Pm-3m", "property": "plasma frequency and Fermi velocity", "method": {"name": "r²SCAN", "program": "Our DFT code and BoltzTraP2 26.3.1", "known_error": "In our tests on 28 metals, its plasma frequencies missed the measured ones by 13% in the median and were mostly too high, most of all in the magnets Fe and FeSn, at 1.7 and 2.6 times the measured."}, "notes": ["BoltzTraP2 interpolated the bands from 146 irreducible k-points. The sums over the Fermi surface are at 300 K, without spin–orbit coupling. The plasma frequency is Drude's, unscreened. All electrons are taken to have one mean free path λ, which isn't calculated. Correlations that make electrons heavier are left out.", "The remaining notes are on the crystal's structure and ground state.", "A real form can lie above another if it is made at high pressure or temperature. DFT can also misrank two forms, as r²SCAN puts rutile above anatase, and hcp Co above bcc.", "Ho is calculated as trivalent, with its 4f electrons held in the core, so their moment and levels are left out. Its PAW file is pslibrary's, regenerated with an added f projector that was set by agreement with VASP.", "The ground state's values with spin–orbit coupling are our DFT code's without it, plus the changes that VASP finds in r²SCAN, since our DFT code can't add it with our PAW files that hold 4f electrons in the core."], "values": {"plasma_frequency_eV": 4.69, "rms_fermi_velocity_1e5_m_per_s": 5.61, "resistivity_times_mean_free_path_1e-16_ohm_m2": 16.9}, "structure": {"cell": {"a": 3.75}, "sites": [["Ho", "1a", 0, 0, 0], ["Tl", "1b", 0.5, 0.5, 0.5]], "relaxed_in": "r²SCAN", "starting_structure": "a measured one from the Crystallography Open Database"}, "ground_state": {"method": "r²SCAN", "program": "our DFT code", "energy_above_hull_meV_per_atom": 18, "magnetic_order_without_4f_moments": "none"}, "notes_on_the_results": {"notes": ["On their own k-mesh, these sums have 0.71 states per eV and atom at the Fermi level.", "The remaining notes are on the crystal's structure and ground state.", "The crystal lies 18 meV per atom above another structure of this formula, one built by analogy with a form of HoGa, in space group Cmcm."]}, "run_times": {"this_property": ["Our DFT code, r²SCAN single point with band energies, 3 runs (2 atoms, 864 k-points): from 7 s (bands at 60 k-points) to 8 s (bands at 320 k-points) on 4 vCPUs (AMD EPYC), summing to 22 s.", "BoltzTraP2, band interpolation and Boltzmann transport, 2 runs (2 atoms, 3 bands): 6 s (60 irreducible k-points) and 6 s (146 irreducible k-points) on 4 vCPUs (AMD EPYC).", "Together these used 2.3 vCPU-minutes."]}}